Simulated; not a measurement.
{"formula": "NaCaNpBr6", "space_group": "P-31c", "property": "relaxed structure and formation energy", "method": {"name": "r²SCAN+U (U = 1 eV on Np)", "program": "dft", "known_error": "On 18 oxides and halides of Np and Pu in our tests, each left out of the fit of its elements' energies, it missed measured formation enthalpies by 0.04 eV per atom on average, but, partly against estimated enthalpies, it put some halides 0.05 to 0.27 too low."}, "notes": ["A learned potential took the relaxation's first steps, and DFT finished it. No distortion of lower symmetry was looked for, except any that an order of spins or orbitals brings, so the crystal may be unstable against one.", "The values with spin–orbit coupling rest on a further run, with no atom moved and the spins started along c. All the others leave it out.", "The hull is built from a list of measured and predicted phases of these elements, in the same method. Most of those were relaxed by a learned potential and then loosely by DFT, which in a few left the potential's cell as it was.", "The energies of the metals with a U, and of O₂, F₂ and Cl₂, each have a shift that is fitted to measured formation enthalpies.", "In our tests on halides, partly against estimated enthalpies, the method favoured trivalent Np too much, by up to 0.25 eV per atom, which bears on the energy above the hull.", "The formation energy is relative to bcc Na, fcc Ca, Np's fitted energy and solid Br₂.", "Our list of phases has no other structure of this formula, so none was compared.", "The moments on neptunium are the spins alone, without the orbital moment, which opposes the spin and is usually as large or larger. The real moments on neptunium, and their order, may be quite different, or they may vanish.", "Neptunium has no stable isotope, so this crystal is radioactive.", "The formation energy isn't corrected for spin–orbit coupling.", "In our tests on NpO₂ and PuO₂, the gap in r²SCAN+U was 0.9 to 1.4 eV too narrow (against the measured gaps in McCleskey et al., J. Appl. Phys. 113, 013515, 2013).", "With spin–orbit coupling a gap in r²SCAN+U is usually too narrow, so it needn't be nearer the real one than the gap without.", "r²SCAN+U can choose the wrong magnetic order, or give one to a crystal that really has none."], "caution": "Some of these results are doubtful; see the notes after them.", "structure": {"cell": {"a": 7.406, "c": 12.966}, "sites": [["Na", "2b", 0, 0, 0], ["Ca", "2c", "1/3", "2/3", 0.25], ["Np", "2d", "2/3", "1/3", 0.25], ["Br", "12i", -0.0023, 0.3438, 0.627]], "relaxed_in": "r²SCAN+U (U = 1 eV on Np)", "before_relaxation": {"source": "a calculated one from the Alexandria database", "space_group": "P-31c", "cell": {"a": 7.429, "c": 13.296}, "sites": [["Na", "2b", 0, 0, 0], ["Ca", "2c", "1/3", "2/3", 0.25], ["Np", "2d", "2/3", "1/3", 0.25], ["Br", "12i", 0.0017, 0.3495, 0.6289]]}}, "values": {"formation_energy_eV_per_atom": -2.024, "energy_above_hull_meV_per_atom": 27, "band_gap_eV": 2.83, "gap_is_direct": false, "least_direct_gap_eV": 2.85, "density_g_per_cm3": 4.2, "volume_Å3_per_atom": 34.22, "magnetic_order": "ferromagnetic", "kind_of_order_is_decided_in_this_method": false, "net_moment_μB_per_formula_unit": 4.0, "band_gap_with_spin_orbit_eV": 2.71, "dimensions_of_bonding": 3, "is_polar": false, "nearest_neighbours_Å": {"Ca–Br": 2.89, "Np–Br": 2.92, "Na–Br": 3.04}, "neighbours": {"Na": "6 Br at 3.04 Å [NaBr₆ octahedron, angles 87 to 93°]", "Ca": "6 Br at 2.89 Å [CaBr₆ octahedron, angles 86 to 93°]", "Np": "6 Br at 2.92 Å [NpBr₆ octahedron, angles 85 to 93°]", "Br": "1 Ca at 2.89 Å, 1 Np at 2.92 Å and 1 Na at 3.04 Å"}, "lowest_mixture_of_other_formulas": [{"formula": "NpBr3", "space_group": "P6_3/m", "share_of_atoms": 0.444, "formation_energy_eV_per_atom": -1.975, "structure_is_from": "the Materials Project"}, {"formula": "CaBr2", "space_group": "R-3m", "share_of_atoms": 0.278, "formation_energy_eV_per_atom": -2.313, "structure_is_from": "Alexandria"}, {"formula": "Na6CaBr8", "space_group": "Fm-3m", "share_of_atoms": 0.278, "formation_energy_eV_per_atom": -1.909, "structure_is_from": "Alexandria"}], "energy_above_that_mixture_meV_per_atom": 27}, "notes_on_the_results": {"notes": ["Through its 6 Br, Na shares corners with 6 Ca and 6 Np. Through its 6 Br, Ca shares edges with 3 Np, and corners with 6 Na. Through its 6 Br, Np shares edges with 3 Ca, and corners with 6 Na.", "The CaBr₂ in the mixture lies 8 meV per atom below a measured form, which is in space group Pnnm (COD 4031227).", "The magnetic order is undecided, since the lowest states are too close to rank with confidence. The spins lie 7.4 Å or more apart and hardly couple, so they would be paramagnetic at all but the lowest temperatures.", "Occupations of the f shells' natural orbitals, out of 1 for each spin, with U = 1 eV on Np: Np, majority 1.00 × 4, 0.05, 0.02 × 2 and minority 0.04, 0.03 × 2, 0.01 × 3, 0.00. These 5f orbitals are found without spin–orbit coupling, which would mix them, so the real states are combinations of them.", "The electrons with a U may settle in several states, and this is the lowest that a search found in this cell.", "The band gap is indirect, from Γ to M. Both edges of the gap belong to the majority spin. The least direct gap within one spin lies at Γ."]}, "run_times": {"relaxation_and_ground_state": ["The learned potential PET-OMat, first guess at the structure, which DFT may not use (18 atoms): 9 s on 4 vCPUs (AMD EPYC).", "r²SCAN+U single point, 7 runs (18 atoms, spin-polarised): from 34 s (12 k-points, light settings) to 77 s (18 k-points) on 4 vCPUs (Intel Xeon), summing to 6.7 min.", "r²SCAN+U single point, 6 runs (spin-polarised): from 20 s (36 atoms, 9 k-points, light settings) to 80 s (36 atoms, 16 k-points, light settings) on 16 vCPUs (Intel Xeon), summing to 4.9 min.", "r²SCAN+U search for the lowest filling of the orbitals, 2 runs (18 atoms, 2×2×2 k-mesh, spin-polarised, light settings): 32 to 43 s each on 4 vCPUs (Intel Xeon).", "r²SCAN+U relaxation (18 atoms, 18 k-points, spin-polarised, 6 steps): 94 s on 16 vCPUs (Intel Xeon).", "r²SCAN+U single point with band energies, 3 runs (18 atoms, spin-polarised): from 26 s (12 k-points, bands at 14 k-points) to 51 s (75 k-points, bands at 9 k-points) on 16 vCPUs (Intel Xeon), summing to 2.0 min.", "r²SCAN+U+SOC single point with band energies, 2 runs (18 atoms, 12 k-points): 2.8 min (bands at 14 k-points) and 14 min (with a search for the band edges over many further k-points) on 16 vCPUs (Intel Xeon).", "Together these used 7.2 vCPU-hours."]}}